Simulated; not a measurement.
{"formula": "VFeSb", "space_group": "F-43m", "property": "magnetocrystalline anisotropy and orbital moments", "method": {"name": "r²SCAN with spin–orbit coupling, by second variation with a local stand-in for r²SCAN's exchange–correlation kernel in the spins' response", "program": "dft", "known_error": "We haven't tested its orbital moments against measurements."}, "notes": ["Orbital moments are means over a site's atoms, within atomic spheres, in second variation, and positive where parallel to the atom's spin.", "The finest k-mesh has 729 points, with 41 empty bands and a smearing of 0.1 eV.", "The remaining notes are on the crystal's structure and ground state.", "r²SCAN puts the magnetic metals Cr, Fe and Co too low in energy beside many of their compounds, so one that has been made can seem unstable, most of all where that element is among its competing phases.", "r²SCAN can give a metal moments that are too large, or that the real one lacks, and can choose the wrong order.", "r²SCAN's large moments on V made several metals' volumes over 5% too large in our tests."], "caution": "The crystal's structure or ground state is in some doubt; see the notes after the results.", "values": {"anisotropy_constant_MJ_per_m3": null, "orbital_moments_μB": {"spins along a": {"V": -0.023, "Fe": 0.051}}}, "structure": {"cell": {"a": 5.856}, "sites": [["V", "4a", 0, 0, 0], ["Fe", "4c", 0.25, 0.25, 0.25], ["Sb", "4b", 0.5, 0.5, 0.5]], "relaxed_in": "r²SCAN", "starting_structure": "a calculated one from the Materials Project"}, "ground_state": {"method": "r²SCAN", "program": "dft", "energy_above_hull_meV_per_atom": 66, "magnetic_order": "ferrimagnetic"}, "notes_on_the_results": {"notes": ["In the calculated order, spins are opposed in all of the Fe–V pairs at 2.54 Å. The real crystal's pattern can be another.", "Spin–orbit coupling is added to the collinear state by second variation. In r²SCAN the spin moments within atomic spheres are V 1.55, Fe −1.81 μB.", "The crystal and its order are cubic, so to second order in the coupling no direction is favoured. The fourth-order constant that is left isn't calculated. In a metal it is usually some hundredths of a MJ/m³, but can be much more where an atom has a large orbital moment.", "The remaining notes are on the crystal's structure and ground state.", "Learned potentials relaxed some other structures of this formula and put them higher, and DFT didn't calculate them, so one may still be lower."]}, "run_times": {"this_property": ["r²SCAN single point with force-theorem magnetic anisotropy (3 atoms, 9×9×9 k-mesh, spin-polarised): 29 s on 4 vCPUs (AMD EPYC)."]}}